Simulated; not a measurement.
{"material": "amorphous Hf₅₃Ta₃₁Si₁₆ oxide", "family": "amorphous high-κ oxides", "design": {"base": "Hf", "second": "Ta", "second_percent": 31, "third": "Si", "third_percent": 16, "fourth": null, "fourth_percent": 0, "nitrogen": 0}, "nominal_atomic_percent": {"Hf": 16.8, "O": 68.3, "Si": 5.07, "Ta": 9.83}, "method": "The learned potential PET-MAD-S 1.6 cooled 6 melts of about 101 atoms (starting temperature 4300 to 4500 K) at 94 to 99 K/ps, with its pressure corrected to DFT's, to 45% of their starting temperature, and then to 300 K in a few ps. r²SCAN+rVV10 then relaxed each glass's atoms and volume at 0 K. Springs kept the hot anions from pairing. So fast a quench leaves more disorder than a real glass has, and the composition may really crystallise or unmix. VASP then calculated the cells in r²SCAN+rVV10 at one k-point, without spin. A cell counts as relaxed if no force is over 0.15 eV/Å. A learned potential proposes how the ions follow a strain or a field, and directions in which it slides are pinned. That can leave one cell's modulus a fifth too high. The moduli are Voigt's averages, an upper bound. Neighbours are counted within 1.32 times the cation's usual distance to its three nearest anions, and their means are over the cations. The mean bond length averages each kind of bond's median. The formation energy is from the elements' crystals and molecules, whose runs had their own cutoff and k-meshes, with no correction. The electrons' responses are plain r²SCAN's. The spectrum is of independent electrons on a finer mesh, with the empty bands raised by HSE06's shift. Tauc's line is fitted where α is 30,000 to 200,000 per cm, and no gap is given where it ends well below the cells' lowest transitions. The index is at 633 nm, from ε∞ in a finite field, with that spectrum's dispersion.", "check_against_measurements": {"summary": "Against measurements on dense films and bulk glasses of oxides and oxynitrides, this method's mean error, and its root-mean-square error in a change, were: density 1% low and 5% (45 cases); Young's modulus 18% low and 21% (29 cases); index 1% high and 3% (34 cases); dielectric constant κ 3% low and 37% (76 cases); Tauc gap 13% low and 23% (31 cases, and 1 with no value). Over amorphous materials of all sorts, they were 1% high and 2% for 50 bond lengths, and 1% high and 13% for 53 coordination numbers. No formation energy or thermal conductivity was compared.", "properties": {"density": {"bar": "met", "least_change_taken_as_resolved": "12%"}, "Young's modulus": {"bar": "missed, with an error in a change of 21% (23% among films), against a bar of 11% and 64% for predicting no change", "least_change_taken_as_resolved": "26%"}, "refractive index": {"bar": "missed, with an error in a change of 4.1% among films, against a bar of 3.5% and 19% for predicting no change", "least_change_taken_as_resolved": "7%"}, "dielectric constant κ": {"bar": "missed, with an error in a change of 37% (45% among films), against a bar of 15% and 90% for predicting no change", "least_change_taken_as_resolved": "57%"}, "Tauc gap": {"bar": "missed, with an error in a change of 23%, against a bar of 9% and 39% for predicting no change", "least_change_taken_as_resolved": "26%"}, "mean bond length": {"bar": "missed, with an error in a change of 2.7% among films, against a bar of 2% and 22% for predicting no change", "least_change_taken_as_resolved": "4%"}, "mean coordination number": {"bar": "missed, with an error in a change of 13% (15% among films), against a bar of 10% and 69% for predicting no change", "least_change_taken_as_resolved": "17%"}}}, "density_g_per_cm3": {"mean": 7.768, "standard_error": 0.098, "cells": 6}, "youngs_modulus_gpa": {"mean": 120.541, "standard_error": 6.258, "cells": 6}, "refractive_index": {"mean": 2.018, "standard_error": 0.017, "cells": 4}, "static_dielectric_constant": {"mean": 16.142, "standard_error": 1.617, "cells": 4}, "tauc_gap_ev": {"mean": 4.98, "standard_error": 0.047, "cells": 4}, "mean_coordination": {"mean": 5.792, "standard_error": 0.063, "cells": 6}, "mean_bond_length_angstrom": {"mean": 2.014, "standard_error": 0.004, "cells": 6}, "formation_energy_ev_per_atom": {"mean": -3.356, "standard_error": 0.007, "cells": 6}, "reuss_lower_bound_on_youngs_modulus_gpa": 106.652, "neighbours": {"Hf": {"O": {"number": 6.343, "median_distance_angstrom": 2.106}}, "O": {"Hf": {"number": 1.563, "median_distance_angstrom": 2.106}, "Si": {"number": 0.292, "median_distance_angstrom": 1.632}, "Ta": {"number": 0.831, "median_distance_angstrom": 1.976}}, "Si": {"O": {"number": 4.033, "median_distance_angstrom": 1.632}}, "Ta": {"O": {"number": 5.733, "median_distance_angstrom": 1.976}}}, "spectrum": {"note": "Near and below the gap it includes the defect states that so fast a quench leaves.", "photon_energy_ev": [4.0, 4.5, 5.0, 5.5, 6.0, 6.5, 7.0, 7.5, 8.0], "epsilon_2": [0.0, 0.001, 0.051, 0.403, 1.339, 2.643, 3.567, 4.203, 4.523]}, "notes_on_the_results": {"remarks": ["HSE06's highest filled and lowest empty levels at Γ, which may be a defect's, lie 4.74, 5.00, 4.65, 5.08 eV apart in the cells. It puts the six levels on each side of the gap 1.10 eV further apart, on average, than r²SCAN does.", "Tauc's line is fitted to the cells' mean r²SCAN spectrum of independent electrons, raised by that much, where α is 30,000 to 200,000 cm⁻¹. α first reaches 10,000 cm⁻¹ at 5.15 eV and 100,000 cm⁻¹ at 5.80 eV.", "The cells' own indices are 2.008, 1.978, 2.061, 2.024, and those cells' mean density is 7.848 g/cm³."]}, "run_times": ["melt and quench on the learned potential PET-MAD-S 1.6 (with VASP's single points, to correct its pressure), 6 runs (101 atoms): 4,132 to 9,710 s each on 4 vCPUs (AMD EPYC, Intel Xeon).", "r²SCAN+rVV10 relaxation in VASP, 6 runs (101 atoms): 442 to 1,073 s each on 16 vCPUs (AMD EPYC).", "r²SCAN response to a field in VASP, 4 runs (101 atoms): 1,699 to 2,437 s each on 16 vCPUs (AMD EPYC).", "r²SCAN+rVV10 force constants in VASP, 4 runs (101 atoms): 706 to 883 s each on 16 vCPUs (AMD EPYC).", "r²SCAN+rVV10 elastic constants in VASP, 6 runs (101 atoms): 1,020 to 2,670 s each on 16 vCPUs (AMD EPYC, Intel Xeon).", "HSE06 levels in VASP, 4 runs (101 atoms): 205 to 265 s each on 16 vCPUs (AMD EPYC).", "r²SCAN optical spectrum in VASP, 4 runs (101 atoms): 554 to 1,136 s each on 16 vCPUs (AMD EPYC, Intel Xeon)."]}